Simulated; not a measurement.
{"formula": "SrRuO4", "space_group": "I4_1/a", "property": "surface energy and band edges", "of": {"face": "(1 1 2)", "termination": "O, with O at 0.64 Å and O at 0.79 Å beneath it as cut"}, "method": {"name": "r²SCAN on a slab", "program": "our DFT code"}, "notes": ["The cut breaks 7.4 Sr–O (2.59 Å) and 3.7 Ru–O (1.77 Å) bonds per nm², for the two new faces together.", "The slab is bare and stoichiometric. A learned potential (PET-OMat) chose its cut and starting positions, from which r²SCAN relaxed it.", "The remaining notes are on the crystal's structure and ground state.", "r²SCAN can choose the wrong magnetic order, or give one to a crystal that really has none."], "caution": "Some of these results are doubtful; see the notes after them.", "values": {"surface_energy_J_per_m2": null, "ionisation_energy_eV": null, "electron_affinity_eV": null}, "structure": {"origin_choice": 2, "cell": {"a": 5.379, "c": 12.095}, "sites": [["Sr", "4a", 0, 0.25, 0.125], ["Ru", "4b", 0, 0.25, 0.625], ["O", "16f", 0.1367, 0.0101, 0.7052]], "relaxed_in": "r²SCAN", "starting_structure": "a calculated one from the Open Quantum Materials Database", "slab": {"atoms": 48, "thickness_A": 12.9, "surface_cell": {"a": 7.14, "b": 7.61, "gamma": 90.0}}}, "ground_state": {"method": "r²SCAN", "program": "our DFT code", "energy_above_hull_meV_per_atom": 0, "magnetic_order": "antiferromagnetic"}, "notes_on_the_results": {"notes": ["More than 3.5 Å below the face, neighbouring atoms move 0.5 Å against each other as the slab relaxes, so it may no longer be a piece of this crystal. So its figures are unreliable, and none is given as a value.", "The remaining notes are on the crystal's structure and ground state.", "An estimate puts this formula's other structure higher. It rests on a stored DFT result in VASP's r²SCAN, shifted by a fit to the scale of our DFT code's r²SCAN. Only the shift depends on a structure that a learned potential relaxed.", "Without a U, the gap in r²SCAN of a compound with moments on an open d shell can be several times too narrow.", "The ground state leaves out spin–orbit coupling, which is strong on Ru, and can change or remove the moments, and with them the order and any gap."], "on_the_method": {"known_error": "None applies, since it gives no value."}}, "run_times": {"this_property": ["The learned potential PET-OMat, first guess at the structure, which DFT may not use (24 atoms): 9 s on 4 vCPUs (AMD EPYC).", "The learned potential PET-OMat, screening and relaxations of candidate slabs, 4 runs: from 3.0 min (at most 96 atoms, 1 face) to 11 min (at most 200 atoms, 5 faces) on 16 vCPUs (AMD EPYC), summing to 28 min.", "Our DFT code, r²SCAN relaxation in a fixed cell, 9 runs (spin-polarised, cell with vacuum): from 82 s (48 atoms, 9 k-points, 13 steps) to 6.4 min (120 atoms, 12 k-points, 7 steps) on 16 vCPUs, summing to 25 min.", "Our DFT code, r²SCAN single point, 16 runs (spin-polarised): from 23 s (24 atoms, 84 k-points) to 2.5 min (120 atoms, 12 k-points, cell with vacuum) on 16 vCPUs (AMD EPYC), summing to 17 min.", "Our DFT code, r²SCAN single point with band energies, 6 runs (spin-polarised): from 11 s (24 atoms, 3×3×3 k-mesh, bands at 1 k-point) to 4.8 min (120 atoms, 12 k-points, bands at 17 k-points, cell with vacuum) on 16 vCPUs (AMD EPYC), summing to 14 min.", "Our DFT code, HSE06 single point with band energies (24 atoms, 3×3×3 k-mesh, bands at 1 k-point, spin-polarised): 58 s on 16 vCPUs (AMD EPYC).", "Our DFT code, HSE06 single point, 2 runs (48 atoms, 9 k-points, spin-polarised, cell with vacuum): 40 to 90 min each on 16 vCPUs.", "Our DFT code, HSE06 single point, 2 runs (72 atoms, 6 k-points, spin-polarised, cell with vacuum): 65 to 81 min each on 32 vCPUs (AMD EPYC).", "Together these used 135 vCPU-hours.", "These runs were for 5 cuts of its faces together."]}}